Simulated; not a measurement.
{"formula": "BaAs2", "space_group": "Pc", "property": "effective masses", "method": {"name": "r²SCAN+rVV10 without spin–orbit coupling or phonons, as the bare bands' conductivity masses, averaged over each edge's carriers at 300 K", "program": "The DFT code and BoltzTraP2 26.3.1", "known_error": "In our tests against HSE06 with spin–orbit coupling, r²SCAN's mean masses were 8% off for the electrons of 12 semiconductors and 13% off for the holes of nine, which were mostly too light."}, "notes": ["A carrier's mass is the harmonic mean over directions.", "The distance to the next band is the least at one k-point, among the states within 0.1 eV of the edge.", "Coordinates of k are in the reciprocal axes of the conventional cell."], "caution": "The crystal's structure or ground state is in some doubt; see the notes after the results.", "structure": {"cell": {"a": 6.58, "b": 12.606, "c": 8.099, "beta": 127.96}, "sites": [["Ba", "2a", 0, 0.0771, 0], ["Ba", "2a", 0.2791, 0.2741, 0.5697], ["Ba", "2a", 0.5516, 0.4163, 0.2027], ["As", "2a", 0.1051, 0.4885, 0.2394], ["As", "2a", 0.4305, 0.0777, 0.9055], ["As", "2a", 0.5727, 0.1083, 0.4622], ["As", "2a", 0.7189, 0.155, 0.2526], ["As", "2a", 0.8529, 0.3439, 1.0026], ["As", "2a", 0.898, 0.3467, 0.7138]], "relaxed_in": "r²SCAN+rVV10", "starting_structure": "a measured one from the Crystallography Open Database"}, "values": {"electron_mass_mₑ": 0.74, "electron_masses_by_direction_mₑ": {"at 8° from c": 0.54, "along b": 0.71, "at 8° from the normal to the bc plane": 1.3}, "electron_density_of_states_mass_mₑ": 0.79, "effective_density_of_conduction_states_at_300_K_per_cm3": 1.8e+19, "conduction_bottom_at": "Γ", "distance_to_the_next_conduction_band_eV": 0.37, "hole_mass_mₑ": 1.6, "hole_masses_by_direction_mₑ": {"at 4° from c": 1.0, "along b": 1.8, "at 4° from the normal to the bc plane": 2.8}, "hole_density_of_states_mass_mₑ": 3.0, "effective_density_of_valence_states_at_300_K_per_cm3": 1.3e+20, "valence_top_at": "near k = (0.38, 0, −0.12)", "distance_to_the_next_valence_band_eV": 0.0}, "ground_state": {"method": "r²SCAN+rVV10", "program": "dft", "energy_above_hull_meV_per_atom": 0, "magnetic_order": "none"}, "notes_on_the_results": {"notes": ["The remaining notes are on the crystal's structure and ground state.", "At its size, the gap in r²SCAN+rVV10 is typically 20 to 40% too narrow, by our tests, and can be under half the real one."]}, "run_times": {"this_property": ["r²SCAN+rVV10 single point with band energies, 7 runs (18 atoms, 48 k-points): from 15 s (bands at 1 k-point) to 1.7 min (bands at 320 k-points) on 16 vCPUs (AMD EPYC), summing to 7.6 min.", "BoltzTraP2, band interpolation and Boltzmann transport (18 atoms, 6 bands, 600 irreducible k-points): 12 s on 4 vCPUs (AMD EPYC).", "Together these used 2.0 vCPU-hours."]}}